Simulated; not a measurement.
{"formula": "CuPdO3", "space_group": "Cmmm", "property": "magnetocrystalline anisotropy and orbital moments", "method": {"name": "r²SCAN with spin–orbit coupling, by second variation with a local stand-in for r²SCAN's exchange–correlation kernel in the spins' response", "program": "dft", "known_error": "On insulators with first-row d³ or high-spin d⁵ ions in our tests, it missed the measured anisotropy by up to 0.35 meV per magnetic atom."}, "notes": ["The finest k-mesh has 1,728 points, with 122 empty bands and a smearing of 0.1 eV.", "The remaining notes are on the crystal's structure and ground state.", "In our tests on ten oxides and oxychlorides of divalent Cu, the gap in r²SCAN with a U missed measured ones by 0.4 eV on average, and was from 1.0 too narrow to 0.4 too wide.", "r²SCAN+U can choose the wrong magnetic order, or give one to a crystal that really has none.", "Where Cu is beyond divalent, the gap and the moments can be false: r²SCAN with a U gave both to LaCuO₃, whose films are paramagnetic metals (Wang et al., arXiv:2504.07369, 2025)."], "caution": "Some of these results are doubtful; see the notes after them.", "structure": {"cell": {"a": 7.06, "b": 9.819, "c": 3.058}, "sites": [["Cu", "2a", 0, 0, 0], ["Cu", "2b", 0.5, 0, 0], ["Pd", "4f", 0.25, 0.25, 0.5], ["O", "4j", 0, 0.143, 0.5], ["O", "8p", 0.1962, 0.3723, 0]], "relaxed_in": "r²SCAN+U (U = 3 eV on Cu)", "starting_structure": "a calculated one from the Alexandria database"}, "values": {"anisotropy_constant_MJ_per_m3": null}, "ground_state": {"method": "r²SCAN+U", "program": "dft", "energy_above_hull_meV_per_atom": 0, "magnetic_order": "antiferromagnetic"}, "notes_on_the_results": {"notes": ["None of the figures below is given as a value, since r²SCAN loses the gap that the crystal has in its ground state.", "Spin–orbit coupling is added to the collinear state by second variation. In r²SCAN the spin moments within atomic spheres are Cu1 ±0.63, Cu2 ±0.48, O2 ±0.08 μB. This calculation leaves out the U, so its moments and gap differ from the ground state's.", "The easiest direction comes out as b. Spins along c cost 0.105 meV per magnetic atom more, and along a, the hardest, 0.325. The barrier between the first two is K = 0.318 MJ/m³, to within about 0.003 from the k-points and their smearing.", "Orbital moments within atomic spheres, in second variation, with the spins along b and then along c, and positive where parallel to the atom's spin: Cu1 0.027 and 0.028; Cu2 0.011 and 0.039; O2 0.002 and 0.001 μB.", "In the calculated order, spins are opposed in all of the Cu1–Cu1 pairs at 3.06 Å and in all of the Cu2–Cu2 pairs at 3.06 Å. An element's sites are numbered as they come in the structure. The real crystal's pattern can be another."]}, "run_times": {"this_property": ["r²SCAN single point with force-theorem magnetic anisotropy, 3 runs (20 atoms, spin-polarised): from 34 s (75 k-points) to 2.9 min (6×6×6 k-mesh, 12×12×12 k-mesh for the non-self-consistent bands) on 16 vCPUs (AMD EPYC), summing to 4.5 min.", "pymatgen, Ewald sums of magnetic dipoles: 1 s on 4 vCPUs (AMD EPYC).", "Together these used 72 vCPU-minutes."]}}